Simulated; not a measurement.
{"formula": "NaTlIBr", "space_group": "R3m", "property": "refractive index and optical absorption", "method": {"name": "r²SCAN+rVV10 by independent particles, moved to HSE06's gap, without excitons, local fields, phonons or spin–orbit coupling", "program": "dft", "known_error": "In our tests on 54 crystals with direct gaps over 1.2 eV, it missed the refractive index measured below the gap by 3% on average, while Abbe numbers were about a quarter too high, and absorption near the edge was often only half the measured."}, "notes": ["If p, d or f levels of Tl and I form a band edge, spin–orbit coupling mixes them, which can shrink the spread between polarisations.", "The onsets share the error of HSE06's gap. In our tests on ten halides of Tl or Pb, HSE06 without spin–orbit coupling missed the measured gap by 0.3 eV on average, either way.", "In our tests on five halides of Tl or Pb, HSE06's gap with the coupling was 0.4 to 1.0 eV narrower than the measured one.", "Coordinates of k are in the reciprocal axes of the conventional cell.", "The remaining notes are on the crystal's structure and ground state.", "Without spin–orbit coupling, the gap in r²SCAN+rVV10 of a halide of Tl or Pb is typically about 10% too narrow.", "With spin–orbit coupling a gap in r²SCAN+rVV10 is usually too narrow, so it needn't be nearer the real one than the gap without."], "caution": "Some of these results are doubtful; see the notes after them.", "structure": {"cell": {"a": 4.407, "c": 24.01}, "sites": [["Na", "3a", 0, 0, 0], ["Tl", "3a", 0, 0, 0.1569], ["I", "3a", 0, 0, 0.5856], ["Br", "3a", 0, 0, 0.3978]], "relaxed_in": "r²SCAN+rVV10", "starting_structure": "a calculated one from the Alexandria database"}, "values": {"refractive_index_at_long_wavelengths": 2.08, "electronic_permittivity": 4.33, "refractive_index_at_589_nm": 2.18, "refractive_index_at_589_nm_by_polarisation": {"across c": 2.14, "along c": 2.26}, "birefringence_at_long_wavelengths": 0.106, "birefringence_at_589_nm": 0.128, "abbe_number": 15, "onset_of_direct_absorption_at_1_per_μm_eV": 3.97, "onset_above_band_gap_eV": 0.59, "onset_of_direct_absorption_at_10_per_μm_eV": 4.09, "direct_absorption_at_589_nm_per_μm": 0, "efficiency_of_an_ideal_solar_cell_0.5_μm_thick_by_direct_absorption_percent": 0.1}, "ground_state": {"method": "r²SCAN+rVV10", "program": "dft", "energy_above_hull_meV_per_atom": 68, "magnetic_order": "none"}, "notes_on_the_results": {"notes": ["Every transition is moved up by 0.32 eV, which makes the least direct gap 3.86 eV, as in HSE06. The band gap in HSE06 is 3.38 eV, and without phonons nothing is absorbed between the two.", "The transition across r²SCAN+rVV10's least direct gap, at the zone-boundary point k = (0, 0, 1.5), is allowed: its Kane energy 2|p|²/m is 3.12 eV, as a mean over polarisations (0.00 across c and 9.4 along c).", "Some polarisation reaches 1 per μm at 3.87 eV, and at 4.05 eV all of them do, a spread of 0.18 eV. By axis, it is first reached at 4.05 eV across c and 3.87 eV along c.", "Up to 11 eV, the mean ε₂, smoothed by 0.1 eV, has peaks of 10 at 5.9 eV and 4.5 at 8.6 eV.", "Spin–orbit coupling, which is left out, narrows the least direct gap by 0.33 eV, and may move the onsets by as much. A solar cell's efficiency could be far from this one."]}, "run_times": {"this_property": ["HSE06 single point with band energies (4 atoms, 75 k-points, bands at 6 k-points): 17 s on 16 vCPUs (Intel Xeon).", "r²SCAN+rVV10 single point with independent-particle optics (4 atoms, 196 k-points, 47 bands, k·p interpolation between the k-points): 31 s on 4 vCPUs (Intel Xeon).", "r²SCAN+rVV10 single point with independent-particle optics (4 atoms, 196 k-points, 1 k-point for the optics, 12 empty bands): 20 s on 4 vCPUs (Intel Xeon).", "Together these used 7.9 vCPU-minutes."]}}